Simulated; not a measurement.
{"formula": "Ag3GeCl2F6", "space_group": "C2/m", "property": "band gap", "method": {"name": "HSE06, without phonons or spin–orbit coupling", "program": "dft", "known_error": "In our tests HSE06 and r²SCAN disagreed on which magnets are half-metals, as on Co₂MnSi and Co₂FeSi, and we have no test of one spin's gap against measurement."}, "notes": ["HSE06 exaggerates a metal's splitting of the spins, and can make a half-metal of one that really has no such gap, or no moments.", "The calculation keeps the crystal's symmetry, so it could miss a gap that needs orbitals or charges to order, or atoms to pair.", "The remaining notes are on the crystal's structure and ground state.", "Without a U, r²SCAN can turn an insulating oxide or halide with moments into a metal.", "r²SCAN can give a metal moments that are too large, or that the real one lacks, and can choose the wrong order."], "caution": "The crystal's structure or ground state is in some doubt; see the notes after the results.", "structure": {"cell": {"a": 12.651, "b": 6.36, "c": 4.749, "beta": 88.77}, "sites": [["Ag", "2a", 0, 0, 0], ["Ag", "4f", 0.25, 0.25, 0.5], ["Ge", "2d", 0, 0.5, 0.5], ["Cl", "4i", 0.1857, 0, 0.1419], ["F", "4i", 0.3837, 0, 0.7226], ["F", "8j", 0.061, 0.2958, 0.7091]], "relaxed_in": "r²SCAN", "starting_structure": "a calculated one from the Alexandria database"}, "values": {"band_gap_eV": 0.0, "gap_of_one_spin_eV": 3.82, "sizes_of_the_largest_moments_within_atomic_spheres_μB": {"Ag": 0.38, "Cl": 0.13}}, "ground_state": {"method": "r²SCAN", "program": "dft", "energy_above_hull_meV_per_atom": 0, "band_gap_eV": 0.0, "magnetic_order": "ferromagnetic", "kind_of_order_is_decided_in_this_method": false}, "notes_on_the_results": {"notes": ["The bands touch, cross or nearly do, so any gap is under 0.05 eV.", "The band edges aren't followed once the gap has closed, so how far the bands overlap or have crossed is unknown.", "It is a half-metal in HSE06: the majority spin has a gap of 3.82 eV, with the Fermi level about 0.2 eV above the gap's lower edge.", "In r²SCAN it isn't a half-metal.", "The remaining notes are on the crystal's structure and ground state.", "The magnetic order is undecided, since the lowest states are too close to rank with confidence.", "The ground state's Fermi level lies about 0.5 eV below a gap of about 2.4 eV, with 1 hole between them for every 12 atoms."]}, "run_times": {"this_property": ["HSE06 single point with band energies, 4 runs (12 atoms, 90 k-points, spin-polarised): from 41 s (bands at 7 k-points) to 1.8 min (bands at 15 k-points) on 16 vCPUs, summing to 5.0 min.", "PBEsol+U single point, 2 runs (12 atoms, 18 k-points, spin-polarised): 11 s each on 4 vCPUs (Intel Xeon).", "PBEsol+U search for the lowest filling of the orbitals (12 atoms, 18 k-points, spin-polarised, light settings): 14 s on 4 vCPUs (Intel Xeon).", "Together these used 83 vCPU-minutes."]}}